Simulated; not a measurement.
{"series": "Guests put into the same voids of amorphous Zr₄₁Si₁₁N₄₈, in which only the guest changes", "guest": "Na", "host": "amorphous Zr₄₁Si₁₁N₄₈", "what": "One extra Na atom, put in turn into each cell's roomiest void and the roomiest that lies 4.5 Å or more from that, and the lowest way that was found out of the place in which it comes to rest. That can be the site of a host atom, which it has pushed away. These are single hops, often uphill or with neighbours moving too, and not a path across the film.", "method": "Plane-wave PAW DFT in our DFT code, in neutral cells at the host's own lattice, with a Gaussian smearing of 0.1 eV and no vibrational terms. r²SCAN relaxed the atoms to about 0.025 eV/Å, and ran climbing-image elastic bands to 0.06, at the one k-point (¼, ¼, ¼) and without the program's default test that a top has only one unstable direction. Its energies are single points with a search for lower electronic states, on a shifted 2×2×2 mesh, with a smooth cutoff centred on 510 eV, and are extrapolated to no smearing. PBEsol and RPBE have the same structures, scaled to the host's volume in that functional, with no relaxation or search of their own, so a very low barrier can come out negative. They start from r²SCAN's state, or for a foreign guest from V to Ni afresh, with a moment on it.", "search": "The learned potential PET-MAD-S 1.6 let the guest fall, up to six times, to any lower state that it found within 2 Å or behind a barrier under 0.3 eV. It then pulled it in up to 16 directions until it rested in a well 2 Å or more away, and relaxed up to six of those paths. r²SCAN ran up to four of the lowest. From r²SCAN's start, another learned potential then made bands to up to 32 points around the guest, and r²SCAN ran up to three of the lowest. Where r²SCAN met a lower start, both searches proposed again from there, for up to six rounds in all. r²SCAN's lowest band from the last start that moves the guest 1.8 Å or more is given, with any that ends in a well preferred.", "definitions": "The solution energy is the cell's with the guest, less the host's and that of an atom of the guest's element. Where the host relaxed to a lower state once the guest was taken out, that state is the reference (host_settled_by_eV). The barrier is the path's top over its start, and the top over the element is the sum of those two. Any settling of the glass along the path counts in its top and end. An element's reference is its crystal, relaxed in each functional: body-centred cubic Na. A rate is (kT/h) exp(−barrier/kT), with that prefactor assumed, for a guest that is already at the start. It ignores the hop back, and so is no rate of diffusion. Neighbours lie within 0.45 Å of the sum of the two covalent radii. Charges and volumes are Bader's, and are null where the program warned of unstable basins at or beside the guest, and for Be, whose charges proved erratic. Moments are Hirshfeld's, and in a host that is otherwise no magnet a small one on the cell alone may be an artefact. atoms_near lists those within 3.6 Å of the guest, by their x, y and z from it in Å. band is at the one k-point, and gives each image's distance of the guest from its start in Å, and its energy in eV. Of the other bands, an unfinished one was usually stopped as too high, so its top is no saddle, and one to no well ends under 0.05 eV below its top. band's_warnings are the program's own codes. estimated_change_at_a_relaxed_volume_eV comes from the pressures and the bulk modulus, and isn't included in any value.", "lab_check": "This missed its check. It rests on three loose measurements of Cu's activation energy, with a mark of 25% on average. The last probably includes the energy of solution, and our mean top over the element is 58% under it. We found no value that we could use for amorphous Ta–N, Ta–Si–N, Ti–Si–N, W–N or a carbide. In 32 scored cases in metallic glasses the same barrier was on average 53% off, and too low in all. So these single hops' barriers and rates shouldn't be taken for those of long-range diffusion. No solution energy was checked.", "known_errors": "Sites differ, so in nitrides and carbides a case's mean solution energy has a standard error of about 0.24 eV (34% of its typical size), and its mean barrier one of 0.23 eV (18%). In other hosts those are 0.16 eV (26%) and 0.18 eV (16%). A missed path leaves a barrier too high, and a missed site leaves a solution energy too high and usually its barrier too low. A settling of the glass that no run exposed counts as binding, and leaves a solution energy too low. The later rounds of the search lowered the first round's top by over 0.1 eV in 161 of 791 voids. In 5% of hops the motion across the top is chiefly the host's, so the barrier of the guest's own step may differ. In 15 cases, a search twice as hard from another seed moved 90 solution energies by a mean of 0.24 eV (31% of their mean size): 22 down and 14 up by over 0.1 eV, and at worst by 2.0. It moved 88 barriers by a mean of 0.29 eV (22% of their mean size): 22 down and 24 up by over 0.1 eV, and at worst by 2.5. It moved those 15 cases' mean barriers by a mean of 0.16 eV (12% of their mean size). Going from the one k-point to the mesh moved 1309 barriers of voids and vacancies by a mean of 0.05 eV (5% of their mean size), and a 3×3×3 mesh then moved 16 voids' barriers by a mean of 0.02 eV (1% of their mean size). VASP's r²SCAN, on the same structures, differed from 23 barriers by a mean of 0.005 eV (0.5% of their mean size). The test of a top's order left 13 voids' barriers unchanged, 12 of them in metallic glasses. Three more, in trial cells of nitrides, gave no comparison, as the repeat found a lower start. No larger cell was tried.", "the_host": {"cells": "3 periodic cells with no surface, chosen from four or five for a low energy and no strong Bragg peak, though so small a cell can be partly ordered or demixed. Learned potentials quenched them from the melt (NEP89, under 1 GPa, at about 100 and 500 K/ps; PET-MAD-S 1.6 at about 200 K/ps), with springs to keep hot anions from pairing. The learned PET-MAD-S 1.6 annealed each briefly and kept whichever of 430 or more local disturbances, swaps of unlike atoms among them, lowered it, and r²SCAN relaxed it to about zero stress. Such a glass can still settle further, and a deposited film can be more porous, less pure or crystalline.", "atoms_in_a_cell": {"N": 54, "Si": 12, "Zr": 46}, "in_r²SCAN_without_spin": {"density_g_cm3": 5.44, "one_cell's_rough_bulk_modulus_GPa": 140, "states_at_the_Fermi_level_per_eV_and_atom": 0.15}}, "over_the_voids": {"solution_energy_eV": {"count": 6, "mean": {"PBEsol": 0.19, "RPBE": 0.54}, "r²SCAN's_range": [-0.38, 1.13], "r²SCAN's_standard_error": 0.25, "methods'_agreement_beyond_0.05_eV": {"on_each_member's_sign": {"agree": 4, "disagree": 2}, "on_each_pair's_order": {"agree": 13, "disagree": 0, "too_close_to_tell": 2}}}, "barrier_eV": {"count": 6, "mean": {"r²SCAN": 1.57, "PBEsol": 1.59, "RPBE": 1.38}, "r²SCAN's_range": [0.65, 2.64], "r²SCAN's_standard_error": 0.34, "methods'_agreement_beyond_0.05_eV": {"on_each_member's_sign": {"agree": 6, "disagree": 0}, "on_each_pair's_order": {"agree": 13, "disagree": 0, "too_close_to_tell": 2}}}, "top_over_the_element_eV": {"count": 6, "mean": {"r²SCAN": 1.86, "PBEsol": 1.79, "RPBE": 1.92}, "r²SCAN's_range": [2.84], "r²SCAN's_standard_error": 0.27, "methods'_agreement_beyond_0.05_eV": {"on_each_member's_sign": {"agree": 6, "disagree": 0}, "on_each_pair's_order": {"agree": 15, "disagree": 0}}}}, "voids": [{"cell": 1, "solution_energy_eV": {"r²SCAN": 0.66, "PBEsol": 0.39, "RPBE": 0.83}, "barrier_eV": {"r²SCAN": 2.18, "PBEsol": 2.43, "RPBE": 1.95}, "top_over_the_element_eV": {"r²SCAN": 2.84, "PBEsol": 2.83, "RPBE": 2.78}, "end_over_start_eV": {"r²SCAN": 0.38, "PBEsol": 0.52}, "log10_of_the_hop's_rate_per_s": {"100 °C": {"r²SCAN": -16.6, "PBEsol": -20.0, "RPBE": -13.5, "spread": 6.5}, "400 °C": {"r²SCAN": -3.2, "PBEsol": -5.1, "RPBE": -1.5, "spread": 3.6}}, "in_r²SCAN": {"start's_distance_from_the_void_Å": 0.5, "at_the_start": {"neighbours": {"N": {"count": 4, "shortest_Å": 2.45, "mean_Å": 2.59}, "Zr": {"count": 8, "shortest_Å": 2.93, "mean_Å": 3.23}}, "charge_e": 0.83, "volume_Å³": 8.6, "moment_μB": 0.0, "atoms_near": "N -2.18 0.63 0.90; N 0.97 -2.15 -0.75; N -0.02 -1.93 1.90; N 2.67 -0.02 0.59; Zr 2.47 -0.50 -1.50; Zr -0.98 2.37 1.46; N -1.23 2.67 -0.69; N -2.16 -0.85 -2.00; Zr -2.69 1.05 -1.17; Zr 2.03 -2.01 1.41; Zr -1.89 -0.86 2.41; Zr -0.40 -2.11 -2.45; N 1.13 2.96 1.13; Zr -0.67 -3.45 0.48; Si 0.91 0.70 -3.38"}, "host_atoms_displaced_over_1_Å_at_the_start": {"N": 2}, "rise_in_the_cell's_pressure_on_insertion_GPa": 0.1, "estimated_change_at_a_relaxed_volume_eV": {"solution_energy": 0.0, "barrier": -0.1}, "at_the_top": {"neighbours": {"N": {"count": 4, "shortest_Å": 2.22, "mean_Å": 2.31}, "Zr": {"count": 6, "shortest_Å": 2.74, "mean_Å": 2.99}}, "charge_e": 0.81, "volume_Å³": 7.6, "moment_μB": 0.0, "cell's_moment_μB": 0.7}, "moving_most_across_the_top": "the guest", "at_the_end": {"neighbours": {"N": {"count": 6, "shortest_Å": 2.27, "mean_Å": 2.47}, "Zr": {"count": 8, "shortest_Å": 2.74, "mean_Å": 3.11}}, "charge_e": 0.81, "volume_Å³": 7.1, "moment_μB": 0.0, "cell's_moment_μB": 0.2}, "jump_Å": 5.0, "neighbours_left_behind": 10, "other_atoms_that_moved_over_1_Å": [], "band": [[0.0, 0.0], [0.5, 0.53], [1.1, 1.4], [1.8, 1.93], [2.6, 2.22], [3.4, 1.98], [3.8, 1.92], [4.6, 1.45], [4.9, 0.76], [5.0, 0.49], [5.0, 0.44]], "other_bands'_tops_eV": ["2.23", "2.48 (unfinished)", "2.99 (unfinished)", "3.01 (unfinished)"], "moved_with_spin": false, "rise_in_the_cell's_pressure_from_start_to_top_GPa": 1.62}}, {"cell": 1, "solution_energy_eV": {"r²SCAN": 1.13, "PBEsol": 1.04}, "barrier_eV": {"r²SCAN": 0.65, "PBEsol": 0.52, "RPBE": 0.47}, "top_over_the_element_eV": {"r²SCAN": 1.78, "PBEsol": 1.56, "RPBE": 1.83}, "end_over_start_eV": {"r²SCAN": 0.14, "PBEsol": 0.09, "RPBE": -0.04}, "log10_of_the_hop's_rate_per_s": {"100 °C": {"r²SCAN": 4.2, "PBEsol": 5.9, "RPBE": 6.6, "spread": 2.4}, "400 °C": {"r²SCAN": 8.3, "PBEsol": 9.3, "RPBE": 9.6, "spread": 1.3}}, "host_settled_by_eV": {"r²SCAN": 0.08}, "in_r²SCAN": {"start's_distance_from_the_void_Å": 0.2, "at_the_start": {"neighbours": {"N": {"count": 5, "shortest_Å": 2.46, "mean_Å": 2.64}, "Si": {"count": 1, "shortest_Å": 2.92, "mean_Å": 2.92}, "Zr": {"count": 7, "shortest_Å": 2.81, "mean_Å": 3.02}}, "charge_e": 0.8, "volume_Å³": 7.9, "moment_μB": 0.0, "atoms_near": "N 0.83 1.80 1.47; N 2.30 0.94 -0.97; N 1.52 -0.81 2.05; N -0.57 -0.91 -2.46; N -2.09 -1.69 -0.39; Zr -0.15 0.32 2.79; Zr -2.24 0.21 -1.73; N -2.45 1.53 0.09; N -0.47 1.98 -2.09; Si -0.89 -2.30 -1.56; Zr 1.03 0.45 -2.70; Zr 2.76 0.73 1.11; Zr 1.96 -2.33 0.65; Zr 1.08 2.89 -0.57; N 0.31 -3.18 -0.67; Zr -3.00 -0.50 1.22"}, "host_atoms_displaced_over_1_Å_at_the_start": {"Zr": 1}, "rise_in_the_cell's_pressure_on_insertion_GPa": 0.62, "estimated_change_at_a_relaxed_volume_eV": {"solution_energy": -0.01, "barrier": -0.03}, "at_the_top": {"neighbours": {"N": {"count": 3, "shortest_Å": 2.31, "mean_Å": 2.36}, "Si": {"count": 2, "shortest_Å": 2.59, "mean_Å": 2.88}, "Zr": {"count": 7, "shortest_Å": 2.82, "mean_Å": 3.22}}, "charge_e": 0.79, "volume_Å³": 8.1, "moment_μB": 0.0, "cell's_moment_μB": 0.4, "atoms_near": "N 1.49 0.38 1.72; N -2.13 -0.59 -0.84; N 0.25 -2.07 -1.17; Si -0.98 -1.23 -2.06; Zr -0.19 1.55 2.35; Zr 2.41 -1.63 -0.21; N -0.66 0.16 -2.97; Si -1.44 -1.39 2.45; Zr -3.05 0.62 0.81; Zr 2.65 1.77 0.68; N 0.78 2.99 1.08; Zr -2.22 1.35 -2.11; Zr -1.73 -2.91 0.02; N 2.26 2.16 -1.40; Zr 0.94 1.55 -3.06"}, "moving_most_across_the_top": "the guest", "at_the_end": {"neighbours": {"N": {"count": 3, "shortest_Å": 2.27, "mean_Å": 2.4}, "Si": {"count": 2, "shortest_Å": 2.95, "mean_Å": 2.96}, "Zr": {"count": 7, "shortest_Å": 2.95, "mean_Å": 3.41}}, "charge_e": 0.82, "volume_Å³": 8.5, "moment_μB": 0.0}, "jump_Å": 2.28, "neighbours_left_behind": 7, "other_atoms_that_moved_over_1_Å": ["Zr 1.6"], "band": [[0.0, 0.0], [0.4, 0.09], [0.8, 0.5], [1.2, 0.64], [1.8, 0.64], [1.9, 0.35], [2.3, 0.1]], "other_bands'_tops_eV": ["0.86", "0.85 (unfinished)", "1.21 (unfinished)", "2.15 (unfinished)", "3.17 (unfinished)"], "moved_with_spin": false, "rise_in_the_cell's_pressure_from_start_to_top_GPa": 0.49}}, {"cell": 2, "solution_energy_eV": {"r²SCAN": -0.08, "PBEsol": -0.16, "RPBE": 0.15}, "barrier_eV": {"r²SCAN": 2.02, "PBEsol": 1.96, "RPBE": 1.9}, "top_over_the_element_eV": {"r²SCAN": 1.94, "PBEsol": 1.81, "RPBE": 2.05}, "end_over_start_eV": {"r²SCAN": 0.6, "PBEsol": 0.54, "RPBE": 0.55}, "log10_of_the_hop's_rate_per_s": {"100 °C": {"r²SCAN": -14.4, "PBEsol": -13.6, "RPBE": -12.8, "spread": 1.6}, "400 °C": {"r²SCAN": -2.0, "PBEsol": -1.5, "RPBE": -1.1, "spread": 0.9}}, "in_r²SCAN": {"start's_distance_from_the_void_Å": 0.2, "at_the_start": {"neighbours": {"N": {"count": 2, "shortest_Å": 2.35, "mean_Å": 2.46}, "Si": {"count": 2, "shortest_Å": 2.69, "mean_Å": 2.76}, "Zr": {"count": 7, "shortest_Å": 3.01, "mean_Å": 3.37}}, "charge_e": 0.81, "volume_Å³": 8.2, "moment_μB": 0.0}, "host_atoms_displaced_over_1_Å_at_the_start": {}, "rise_in_the_cell's_pressure_on_insertion_GPa": 0.72, "estimated_change_at_a_relaxed_volume_eV": {"solution_energy": -0.02, "barrier": -0.02}, "at_the_top": {"neighbours": {"N": {"count": 2, "shortest_Å": 2.22, "mean_Å": 2.24}, "Si": {"count": 3, "shortest_Å": 2.49, "mean_Å": 2.69}, "Zr": {"count": 5, "shortest_Å": 3.01, "mean_Å": 3.4}}, "charge_e": 0.78, "volume_Å³": 8.5, "moment_μB": 0.0, "cell's_moment_μB": 0.5}, "moving_most_across_the_top": "the guest", "at_the_end": {"neighbours": {"N": {"count": 4, "shortest_Å": 2.24, "mean_Å": 2.53}, "Si": {"count": 2, "shortest_Å": 2.76, "mean_Å": 2.79}, "Zr": {"count": 7, "shortest_Å": 3.0, "mean_Å": 3.43}}, "charge_e": 0.82, "volume_Å³": 8.2, "moment_μB": 0.0, "cell's_moment_μB": 0.5}, "jump_Å": 4.2, "neighbours_left_behind": 9, "other_atoms_that_moved_over_1_Å": ["Si 2.5", "N 1.4"], "band": [[0.0, 0.0], [0.2, 0.36], [0.1, 1.06], [0.3, 1.15], [1.6, 1.75], [2.2, 1.84], [2.8, 1.9], [3.5, 1.59], [4.1, 1.32], [4.2, 0.81], [4.2, 0.55]], "other_bands'_tops_eV": ["2.25", "2.42 (unfinished)", "2.45 (unfinished)", "3.11 (unfinished)"], "moved_with_spin": false, "rise_in_the_cell's_pressure_from_start_to_top_GPa": 0.37}}, {"cell": 2, "solution_energy_eV": {"r²SCAN": -0.38, "PBEsol": -0.49, "RPBE": -0.07}, "barrier_eV": {"r²SCAN": 2.64, "PBEsol": 2.58, "RPBE": 2.46}, "top_over_the_element_eV": {"r²SCAN": 2.26, "PBEsol": 2.09, "RPBE": 2.38}, "end_over_start_eV": {"r²SCAN": 1.22, "PBEsol": 1.17}, "log10_of_the_hop's_rate_per_s": {"100 °C": {"r²SCAN": -22.8, "PBEsol": -22.0, "RPBE": -20.3, "spread": 2.5}, "400 °C": {"r²SCAN": -6.6, "PBEsol": -6.2, "RPBE": -5.3, "spread": 1.3}}, "host_settled_by_eV": {"r²SCAN": 0.15}, "in_r²SCAN": {"start's_distance_from_the_void_Å": 0.9, "at_the_start": {"neighbours": {"N": {"count": 3, "shortest_Å": 2.38, "mean_Å": 2.46}, "Si": {"count": 2, "shortest_Å": 2.79, "mean_Å": 2.95}, "Zr": {"count": 5, "shortest_Å": 3.15, "mean_Å": 3.31}}, "charge_e": null, "moment_μB": 0.0, "cell's_moment_μB": 0.4}, "host_atoms_displaced_over_1_Å_at_the_start": {"Si": 1}, "rise_in_the_cell's_pressure_on_insertion_GPa": 0.18, "estimated_change_at_a_relaxed_volume_eV": {"solution_energy": 0.0, "barrier": -0.07}, "at_the_top": {"neighbours": {"N": {"count": 2, "shortest_Å": 2.2, "mean_Å": 2.24}, "Si": {"count": 5, "shortest_Å": 2.48, "mean_Å": 2.76}, "Zr": {"count": 4, "shortest_Å": 2.52, "mean_Å": 3.33}}, "charge_e": 0.79, "volume_Å³": 7.5, "moment_μB": 0.0, "atoms_near": "N -0.64 -1.10 1.80; N 0.66 1.48 1.61; Si -0.71 -1.79 -1.56; Zr 0.85 2.35 -0.34; Si -1.54 -2.03 0.67; Si 0.23 0.14 2.69; Si 1.75 -1.07 -1.93; Si -1.60 2.10 -1.75; N 2.90 1.75 -0.24; Zr -0.16 0.15 -3.41"}, "moving_most_across_the_top": "the guest", "at_the_end": {"neighbours": {"N": {"count": 3, "shortest_Å": 2.27, "mean_Å": 2.55}, "Si": {"count": 3, "shortest_Å": 2.69, "mean_Å": 2.75}, "Zr": {"count": 7, "shortest_Å": 2.82, "mean_Å": 3.4}}, "charge_e": 0.8, "volume_Å³": 7.9, "moment_μB": 0.0, "cell's_moment_μB": 0.6}, "jump_Å": 4.95, "neighbours_left_behind": 9, "other_atoms_that_moved_over_1_Å": [], "band": [[0.0, 0.0], [1.0, 0.1], [1.6, 0.44], [1.9, 1.02], [2.6, 1.39], [3.2, 2.1], [3.7, 2.61], [4.0, 2.18], [4.4, 1.57], [4.7, 1.31], [5.0, 1.18]], "moved_with_spin": false, "rise_in_the_cell's_pressure_from_start_to_top_GPa": 1.08}}, {"cell": 3, "doubts": ["Some of these results are doubtful; see the notes after them."], "barrier_eV": {"PBEsol": 1.31, "RPBE": 0.91}, "end_over_start_eV": {"PBEsol": 0.58, "RPBE": 0.28}, "log10_of_the_hop's_rate_per_s": {"100 °C": {"r²SCAN": -3.9, "PBEsol": -4.8, "RPBE": 0.6, "spread": 5.4}, "400 °C": {"r²SCAN": 3.9, "PBEsol": 3.3, "RPBE": 6.3, "spread": 3.0}}, "host_settled_by_eV": {"r²SCAN": 0.05}, "in_r²SCAN": {"start's_distance_from_the_void_Å": 0.6, "at_the_start": {"neighbours": {"N": {"count": 5, "shortest_Å": 2.34, "mean_Å": 2.5}, "Si": {"count": 3, "shortest_Å": 2.53, "mean_Å": 2.82}, "Zr": {"count": 7, "shortest_Å": 3.18, "mean_Å": 3.38}}, "charge_e": 0.82, "volume_Å³": 7.8, "moment_μB": 0.0}, "host_atoms_displaced_over_1_Å_at_the_start": {}, "rise_in_the_cell's_pressure_on_insertion_GPa": 0.85, "estimated_change_at_a_relaxed_volume_eV": {"solution_energy": -0.02, "barrier": -0.22}, "at_the_top": {"neighbours": {"N": {"count": 5, "shortest_Å": 2.25, "mean_Å": 2.53}, "Si": {"count": 2, "shortest_Å": 2.55, "mean_Å": 2.79}, "Zr": {"count": 6, "shortest_Å": 3.12, "mean_Å": 3.46}}, "charge_e": 0.84, "volume_Å³": 8.3, "moment_μB": 0.0, "cell's_moment_μB": 0.5}, "moving_most_across_the_top": "Zr, 3.7 Å from the guest", "at_the_end": {"neighbours": {"N": {"count": 3, "shortest_Å": 2.24, "mean_Å": 2.31}, "Si": {"count": 1, "shortest_Å": 3.11, "mean_Å": 3.11}, "Zr": {"count": 7, "shortest_Å": 3.02, "mean_Å": 3.52}}, "charge_e": 0.84, "volume_Å³": 9.1, "moment_μB": 0.0, "cell's_moment_μB": 0.3}, "jump_Å": 2.72, "neighbours_left_behind": 9, "other_atoms_that_moved_over_1_Å": ["Zr 2.2"], "band": [[0.0, 0.0], [0.2, 0.24], [0.4, 1.28], [0.7, 1.14], [1.7, 1.01], [2.7, 0.7], [2.7, 0.75]], "band's_warnings": ["neb_end_point"], "other_bands'_tops_eV": ["1.28", "2.49 (unfinished)", "2.50 (unfinished)"], "moved_with_spin": false, "rise_in_the_cell's_pressure_from_start_to_top_GPa": 1.79}, "notes_on_the_results": {"doubts": ["The motion across the top is chiefly that of other atoms, so the barrier of the hopping atom's own step may differ."]}}, {"cell": 3, "barrier_eV": {"PBEsol": 0.76, "RPBE": 0.62}, "end_over_start_eV": {"PBEsol": 0.37, "RPBE": 0.29}, "log10_of_the_hop's_rate_per_s": {"100 °C": {"r²SCAN": 3.6, "PBEsol": 2.6, "RPBE": 4.5, "spread": 1.9}, "400 °C": {"r²SCAN": 8.0, "PBEsol": 7.5, "RPBE": 8.5, "spread": 1.0}}, "host_settled_by_eV": {"r²SCAN": 0.05}, "in_r²SCAN": {"start's_distance_from_the_void_Å": 0.4, "at_the_start": {"neighbours": {"N": {"count": 5, "shortest_Å": 2.57, "mean_Å": 2.61}, "Si": {"count": 1, "shortest_Å": 2.71, "mean_Å": 2.71}, "Zr": {"count": 7, "shortest_Å": 2.76, "mean_Å": 3.13}}, "charge_e": 0.8, "volume_Å³": 7.8, "moment_μB": 0.0}, "host_atoms_displaced_over_1_Å_at_the_start": {}, "rise_in_the_cell's_pressure_on_insertion_GPa": 0.54, "estimated_change_at_a_relaxed_volume_eV": {"solution_energy": -0.01, "barrier": -0.05}, "at_the_top": {"neighbours": {"N": {"count": 3, "shortest_Å": 2.06, "mean_Å": 2.22}, "Zr": {"count": 7, "shortest_Å": 2.73, "mean_Å": 3.07}}, "charge_e": 0.79, "volume_Å³": 7.9, "moment_μB": 0.0}, "moving_most_across_the_top": "the guest", "at_the_end": {"neighbours": {"N": {"count": 3, "shortest_Å": 2.19, "mean_Å": 2.38}, "Si": {"count": 1, "shortest_Å": 2.64, "mean_Å": 2.64}, "Zr": {"count": 8, "shortest_Å": 2.58, "mean_Å": 3.29}}, "charge_e": 0.8, "volume_Å³": 7.4, "moment_μB": 0.0}, "jump_Å": 3.4, "neighbours_left_behind": 9, "other_atoms_that_moved_over_1_Å": [], "band": [[0.0, 0.0], [0.5, 0.13], [1.2, 0.47], [1.9, 0.69], [2.5, 0.56], [3.0, 0.4], [3.4, 0.32]], "other_bands'_tops_eV": ["0.69", "2.03", "1.87 (unfinished)"], "moved_with_spin": false, "rise_in_the_cell's_pressure_from_start_to_top_GPa": 0.85}}], "run_times": ["a search for paths on the learned potential PET-MAD-S 1.6 (113 atoms): 3,077 s on 16 vCPUs (AMD EPYC).", "r²SCAN relaxations and elastic bands in our DFT code, for a guest in a void, 11 runs (113 atoms): 24 to 92 s each on one H100.", "searches for saddles and their ends with a learned potential, and not DFT, 6 runs (113 atoms): 8 to 99 s each on one shared H100.", "searches for lower electronic states, and single points in r²SCAN, PBEsol and RPBE, in our DFT code, 10 runs (112 to 113 atoms): 26 to 163 s each on one H100.", "r²SCAN relaxation of an element's crystal in our DFT code (1 atoms): 8 s on 8 vCPUs (AMD EPYC).", "PBEsol relaxation of an element's crystal in our DFT code (1 atoms): 6 s on 8 vCPUs (AMD EPYC).", "RPBE relaxation of an element's crystal in our DFT code (1 atoms): 7 s on 8 vCPUs (AMD EPYC).", "searches for lower electronic states, and single points in r²SCAN, PBEsol and RPBE, in our DFT code, 3 runs (112 atoms): 25 to 44 s each on one H200."]}